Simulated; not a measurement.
{"formula": "Na3Mg2FeO6", "space_group": "C2/m", "property": "refractive index and optical absorption", "method": {"name": "r²SCAN+U by independent particles, moved to HSE06's gap, without excitons, local fields, phonons or spin–orbit coupling", "program": "dft", "known_error": "We have no test on magnets, and in our tests on 54 other crystals with direct gaps over 1.2 eV, it missed the refractive index measured below the gap by 3% on average."}, "notes": ["In a magnet one shift for all transitions is crude, and those within an ion's own shell, which colour many such crystals, are missing.", "The onsets share the error of HSE06's gap. In our tests on 44 magnetic insulators of 3d metals, HSE06 missed the measured gap, mostly an edge of absorption, by 0.7 eV on average, and was usually too wide.", "Coordinates of k are in the reciprocal axes of the conventional cell.", "The remaining notes are on the crystal's structure and ground state.", "In our tests on oxides, the gap in r²SCAN with a U missed measured ones by 0.5 eV on average, and was about as often too wide as too narrow.", "r²SCAN+U can choose the wrong magnetic order, or give one to a crystal that really has none."], "caution": "Some of these results are doubtful; see the notes after them.", "values": {"refractive_index_at_long_wavelengths": 2.19, "electronic_permittivity": 4.79, "refractive_index_at_589_nm": 2.45, "refractive_index_at_589_nm_by_polarisation": {"perpendicular to the ab plane": 2.26, "along a": 2.53, "along b": 2.55}, "birefringence_at_long_wavelengths": 0.187, "birefringence_at_589_nm": 0.294, "abbe_number": null, "onset_of_direct_absorption_at_1_per_μm_eV": 2.79, "onset_above_band_gap_eV": 0.4, "onset_of_direct_absorption_at_10_per_μm_eV": 2.84, "direct_absorption_at_589_nm_per_μm": 0, "efficiency_of_an_ideal_solar_cell_0.5_μm_thick_by_direct_absorption_percent": 6.0}, "structure": {"cell": {"a": 5.181, "b": 8.968, "c": 5.577, "beta": 108.2}, "sites": [["Na", "2a", 0, 0, 0], ["Na", "4g", 0, 0.3326, 0], ["Mg", "4h", 0, 0.1666, 0.5], ["Fe", "2d", 0, 0.5, 0.5], ["O", "4i", 0.2603, 0, 0.6968], ["O", "8j", 0.2199, 0.3465, 0.6996]], "relaxed_in": "r²SCAN+U (U = 2.5 eV on Fe)", "starting_structure": "a calculated one from the Alexandria database"}, "ground_state": {"method": "r²SCAN+U", "program": "dft", "energy_above_hull_meV_per_atom": 0, "magnetic_order": "ferromagnetic", "kind_of_order_is_decided_in_this_method": false}, "notes_on_the_results": {"notes": ["Every transition is moved up by 1.03 eV, which makes the least direct gap 2.79 eV, as in HSE06. The band gap in HSE06 is 2.40 eV, and without phonons nothing is absorbed between the two.", "The transition across r²SCAN+U's least direct gap, at a point near k = (0.38, 0.02, −0.27), is weak: its Kane energy 2|p|²/m is 0.15 eV, as a mean over polarisations. The first transition at that point whose mean Kane energy is 1 eV or more lies 1.76 eV higher. But absorption is strong just above that gap, so the transition across the least direct gap doesn't describe the edge.", "The polarisations' onsets lie close together: their spread, from where one reaches 1 per μm to where all do, is 0.01 eV.", "Up to 10 eV, the mean ε₂, smoothed by 0.1 eV, has peaks of 6.9 at 3.2 eV, 4.5 at 4.7 eV, 4.6 at 5.4 eV and 2.0 at 6.9 eV.", "The mean index rises by 0.3501 from 656 to 486 nm, for an Abbe number of 4.1, which doesn't count, since with phonons the crystal would absorb some of that light across its indirect gap.", "Sunlight (AM1.5G) offers 7.5 mA/cm² above the band gap of 2.40 eV, of which a film 500 nm thick on a mirror, with no reflection at its front, absorbs 3.1 by direct transitions. With only the radiative loss of a perfect absorber with that gap, a film's efficiency would be 6.0%. With so indirect a gap a real film also absorbs with a phonon's help, as silicon does, and could be far more efficient.", "The remaining notes are on the crystal's structure and ground state.", "The magnetic order is undecided, since the lowest states are too close to rank with confidence.", "The gap depends on the order: in r²SCAN+U and on the same k-points, another state, with opposed spins and no net moment, has a gap that is 0.16 eV wider."]}, "run_times": {"this_property": ["HSE06 single point with band energies (12 atoms, 63 k-points, bands at 10 k-points, spin-polarised): 12 s on 16 vCPUs (AMD EPYC).", "r²SCAN+U single point with independent-particle optics (12 atoms, 336 k-points, 168-point k-mesh for the optics, 87 bands, k·p interpolation between the k-points, spin-polarised): 34 s on 16 vCPUs (Intel Xeon).", "r²SCAN+U single point with independent-particle optics (12 atoms, 336 k-points, 1 k-point for the optics, 22 empty bands, spin-polarised): 12 s on 16 vCPUs (AMD EPYC).", "Together these used 15 vCPU-minutes."]}}